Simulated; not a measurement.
{"formula": "K2PaSb2Se6", "space_group": "C2/m", "property": "relaxed structure and formation energy", "method": {"name": "r²SCAN+rVV10", "program": "dft", "known_error": "On compounds of Pa to Cm in our tests, with or without rVV10, it missed over 50 measured formation enthalpies by 0.07 to 0.08 eV per atom and 147 volumes by 2.2% on average. Its competing phases and elements may have used any of our builds. Put on one zero, their energies agreed within 0.13 meV per atom in nine of ten, but about one magnetic run in fifty ended in another state."}, "notes": ["A learned potential took the relaxation's first steps, and DFT finished it. No distortion of lower symmetry was looked for, except any that an order of spins or orbitals brings, so the crystal may be unstable against one.", "The values with spin–orbit coupling rest on a further run, with no atom moved and the spins started along c. All the others leave it out. With Pa to Cm we haven't tested the coupling's effect on the formation energy against measurement, and it can differ much between functionals and between programs.", "The hull is built from a list of measured and predicted phases of these elements, in the same method. Most of those were relaxed by a learned potential and then loosely by DFT, which in a few left the potential's cell as it was.", "In our tests the cohesive energies of Th to Cm missed by up to 1 eV per atom.", "A label such as Se1 counts that element's sites, in the structure's order.", "Our list of phases has no other structure of this formula, so none was compared.", "Few compounds of Pa have been made, so a missing competing phase is likelier than usual.", "A partly filled 5f shell has several states in r²SCAN, and a calculation can end in one that is up to 0.1 eV per atom above the lowest, with another gap and another ranking of the magnetic orders.", "The moments on protactinium are the spins alone, without the orbital moment, which opposes the spin and is usually as large or larger. The real moments on protactinium, and their order, may be quite different, or they may vanish.", "Protactinium has no stable isotope, so this crystal is radioactive.", "Its gap is called direct or indirect in the zone of the magnetic cell, which is twice as large as the crystal's primitive cell and folds its bands. r²SCAN puts the filled 5f levels of protactinium too high and the empty ones too low, so the real gap may be much wider than r²SCAN's.", "With spin–orbit coupling a gap in r²SCAN+rVV10 is usually too narrow, so it needn't be nearer the real one than the gap without.", "r²SCAN+rVV10 can choose the wrong magnetic order, or give one to a crystal that really has none."], "caution": "Some of these results are doubtful; see the notes after them.", "values": {"formation_energy_eV_per_atom": -1.023, "energy_above_hull_meV_per_atom": 39, "cohesive_energy_eV_per_atom": 3.8, "band_gap_eV": 0.78, "gap_is_direct": true, "least_direct_gap_eV": 0.78, "density_g_per_cm3": 4.91, "volume_Å3_per_atom": 31.56, "magnetic_order": "antiferromagnetic", "kind_of_order_is_decided_in_this_method": true, "net_moment_μB_per_formula_unit": 0.0, "formation_energy_with_spin_orbit_eV_per_atom": -1.017, "band_gap_with_spin_orbit_eV": 0.55, "dimensions_of_bonding": 3, "is_polar": false, "nearest_neighbours_Å": {"Pa–Se": 2.86, "Sb–Se": 2.86, "K–Se": 3.28}, "neighbours": {"K": "6 Se (2 at 3.28, 2 at 3.29 and 2 at 3.32 Å) [KSe₆ octahedron, angles 78 to 102°]", "Pa": "6 Se (2 at 2.86 and 4 at 2.88 Å) [PaSe₆ octahedron, angles 87 to 93°]", "Sb": "6 Se (2 at 2.86, 2 at 2.88 and 2 at 2.91 Å) [SbSe₆ octahedron, angles 87 to 93°]", "Se1": "1 Pa at 2.86 Å, 2 Sb at 2.91 Å and 2 K at 3.29 Å", "Se2": "2 Sb at 2.86 and 2.88 Å, 1 Pa at 2.88 Å and 2 K at 3.28 and 3.32 Å"}, "lowest_mixture_of_other_formulas": [{"formula": "KSbSe2", "space_group": "P-1", "share_of_atoms": 0.424, "formation_energy_eV_per_atom": -0.814, "structure_is_from": "the Materials Project"}, {"formula": "KPa2Se5", "space_group": "I4/mcm", "share_of_atoms": 0.364, "formation_energy_eV_per_atom": -1.639, "structure_is_from": "Alexandria"}, {"formula": "K2Sb4Se7", "space_group": "C2/c", "share_of_atoms": 0.197, "formation_energy_eV_per_atom": -0.616, "structure_is_by_analogy": true}, {"formula": "Sb", "share_of_atoms": 0.015}], "energy_above_that_mixture_meV_per_atom": 39}, "structure": {"cell": {"a": 7.212, "b": 12.533, "c": 8.072, "beta": 107.9}, "sites": [["K", "4g", 0, 0.1678, 0], ["Pa", "2c", 0, 0, 0.5], ["Sb", "4h", 0, 0.3313, 0.5], ["Se", "4i", 0.2606, 0, 0.2944], ["Se", "8j", 0.2362, 0.1667, 0.7057]], "relaxed_in": "r²SCAN+rVV10", "before_relaxation": {"source": "a calculated one from the Alexandria database", "space_group": "C2/m", "cell": {"a": 7.34, "b": 12.642, "c": 8.224, "beta": 107.98}, "sites": [["K", "4g", 0, 0.1696, 0], ["Pa", "2c", 0, 0, 0.5], ["Sb", "4h", 0, 0.331, 0.5], ["Se", "4i", 0.2547, 0, 0.3002], ["Se", "8j", 0.2324, 0.1648, 0.7002]]}}, "notes_on_the_results": {"notes": ["Through its 6 Se, Pa shares edges with 6 Sb. Through its 6 Se, Sb shares edges with 3 Pa and 3 Sb. That count leaves out K.", "The formation energy is relative to bcc K, tetragonal Pa, rhombohedral Sb and trigonal Se.", "Spin–orbit coupling changes the gap by at most a third, and on average narrows the direct gaps by under a third of the least one, so the bands are taken not to be inverted by it. Its band edges weren't searched for again with spin–orbit coupling, so its gap with that may be too wide."]}, "run_times": {"relaxation_and_ground_state": ["The learned potential PET-MAD, first guess at the structure, which DFT may not use (11 atoms): 12 s on 4 vCPUs (Intel Xeon).", "r²SCAN+rVV10 single point, 2 runs (11 atoms): 20 s (4×4×4 k-mesh, light settings) and 27 s (24 k-points, spin-polarised) on 4 vCPUs (Intel Xeon).", "r²SCAN+rVV10 single point, 9 runs (spin-polarised): from 6 s (11 atoms, 4×4×4 k-mesh, light settings) to 2.0 min (22 atoms, 72 k-points) on 16 vCPUs, summing to 4.8 min.", "r²SCAN+rVV10 relaxation, 2 runs (spin-polarised): 27 s (22 atoms, 32 k-points, 6 steps) and 51 s (11 atoms, 63 k-points, 8 steps) on 16 vCPUs.", "r²SCAN+rVV10 single point with band energies, 3 runs (22 atoms, spin-polarised): from 32 s (18 k-points, bands at 11 k-points) to 4.6 min (72 k-points, bands at 140 k-points) on 16 vCPUs (Intel Xeon), summing to 6.9 min.", "r²SCAN+rVV10+SOC single point with band energies (22 atoms, 18 k-points, bands at 11 k-points): 2.0 min on 16 vCPUs (Intel Xeon).", "Together these used 4.1 vCPU-hours."]}}